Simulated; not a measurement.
{"formula": "Au3Sn2Sb2", "space_group": "C2/m", "property": "surface energy and work function", "of": {"face": "(0 0 1)", "termination": "Sb, with Au at 1.49 Å beneath it as cut"}, "method": {"name": "r²SCAN+rVV10 on a slab", "program": "dft", "known_error": "In our r²SCAN tests, work functions were 0.2 eV too low on average and up to 0.7 (37 faces of 16 crystals), and five elements' mean surface energies within 21% of measurement; compounds' are untested."}, "notes": ["The surface stress is rough: in our test on one face of a metal, it went from 0.8 to 1.9 N/m with the mesh and the thickness.", "The cut isn't flat, but goes round some atoms.", "The cut breaks 14.3 Au–Sb (2.82 to 3.05 Å) and 3.6 Sb–Sb (3.00 Å) bonds per nm², for the two new faces together.", "The slab is bare and stoichiometric. A learned potential (PET-OMat) chose its cut and starting positions, from which r²SCAN+rVV10 relaxed it. A reconstruction may have been missed, and no other thickness was tried.", "The values leave out spin–orbit coupling."], "caution": "Some of these results are doubtful; see the notes after them.", "structure": {"cell": {"a": 12.797, "b": 4.379, "c": 7.172, "beta": 123.38}, "sites": [["Au", "2a", 0, 0, 0], ["Au", "4i", 0.2738, 0, 0.2872], ["Sn", "4i", 0.3613, 0, 0.0102], ["Sb", "4i", 0.1051, 0, 0.4646]], "relaxed_in": "r²SCAN+rVV10", "starting_structure": "a calculated one from the Alexandria database", "slab": {"atoms": 21, "thickness_A": 18.0, "surface_cell": {"a": 4.38, "b": 6.76, "gamma": 108.9}}}, "values": {"surface_energy_J_per_m2": 0.82, "work_function_eV": 4.66, "tensile_surface_stress_averaged_over_directions_N_per_m": 1.7, "outer_atoms_move_out_from_slab_middle_A": {"Sb": -0.61}}, "ground_state": {"method": "r²SCAN+rVV10", "program": "dft", "energy_above_hull_meV_per_atom": 29, "magnetic_order": "none"}, "notes_on_the_results": {"notes": ["Relaxing forms new Au–Sb bonds of 2.73 Å in place of severed ones.", "It moves Sb atoms by up to 1.7 Å, so the values are of a face that has rearranged, and may no longer end as it was cut."]}, "run_times": {"this_property": ["The learned potential PET-OMat, first guess at the structure, which DFT may not use (7 atoms): 9 s on 4 vCPUs (AMD EPYC).", "The learned potential PET-OMat, screening and relaxations of candidate slabs, 3 runs (at most 112 atoms): from 40 s (1 face) to 4.4 min (15 faces) on 16 vCPUs, summing to 6.1 min.", "r²SCAN+rVV10 relaxation in a fixed cell, 4 runs (cell with vacuum): from 30 s (21 atoms, 81 k-points, 7 steps) to 4.5 min (42 atoms, 30 k-points, 7 steps) on 16 vCPUs, summing to 7.5 min.", "r²SCAN+rVV10 single point, 8 runs: from 30 s (21 atoms, 104 k-points, cell with vacuum) to 2.8 min (42 atoms, 56 k-points, cell with vacuum) on 16 vCPUs, summing to 8.6 min.", "Together these used 5.9 vCPU-hours.", "These runs were for 4 cuts of its faces together."]}}